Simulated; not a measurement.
{"material": "amorphous Zr₅₆Ni₃₆Mo₈", "family": "amorphous metals", "design": {"base": "Zr", "second": "Mo", "second_percent": 8, "third": "Ni", "third_percent": 36, "fourth": null, "fourth_percent": 0}, "nominal_atomic_percent": {"Mo": 8.0, "Ni": 36.0, "Zr": 56.0}, "method": "One cell of this glass, which learned potentials quenched from the melt and DFT then relaxed. One cell's values scatter about the glass's. So fast a quench leaves more disorder than a real glass has, and the composition may really crystallise or unmix. VASP then calculated the cells in r²SCAN at one k-point, without spin. A cell counts as relaxed if no force is over 0.15 eV/Å. For the moduli, our DFT code relaxed the atoms of this cell further, to a tolerance of 0.01 eV/Å, in r²SCAN at one k-point, at VASP's volume and with spin treated as in VASP. Atoms moved by up to 0.52 Å, so the moduli are of a slightly different structure from the other values'. Our DFT code then relaxed the atoms again under each of six strains, at ±1%. A cell gives no moduli if an atom then moves by over 0.15 Å. One k-point is coarse for a metal, so a finer mesh could move the moduli either way. The moduli are Voigt's averages, an upper bound. Neighbours are counted within the mean of their solid-angle shells, and their means are over the atoms. The mean bond length averages each kind of bond's median. The formation energy is from the elements' crystals and molecules, whose runs had their own cutoff and k-meshes, with no correction.", "check_against_measurements": {"summary": "Against measurements on amorphous metals, this method's mean error, and its root-mean-square error in a change, were: density 3% high and 9% (31 cases); Young's modulus 9% low and 17% (58 cases, and 2 with no value). Over amorphous materials of all sorts, they were 1% high and 2% for 50 bond lengths, and 1% high and 13% for 53 coordination numbers. No formation energy or thermal conductivity was compared. Magnetisations were compared almost only for alloys rich in Fe, Co and Ni. The spins start parallel, so a dilute alloy can keep a moment here and really be no ferromagnet, as Co₄₅Y₅₅ did, with 0.12 T. Moduli for which DFT relaxed the atoms under strain, as here, weren't compared with measurements. In those that were, a learned potential proposed how the atoms shift, which relaxes them less fully, and so gives stiffer values. So this record's method is probably further below measured moduli, on average, than that comparison shows.", "properties": {"density": {"bar": "missed, with an error in a change of 9%, against a bar of 5.5% and 80% for predicting no change", "least_change_taken_as_resolved": "10%"}, "Young's modulus": {"bar": "unchecked", "least_change_taken_as_resolved": "22%"}}}, "atoms_in_the_cell": {"Mo": 8, "Ni": 36, "Zr": 56}, "density_g_per_cm3": 7.457, "youngs_modulus_gpa": 67.948, "mean_coordination": 12.34, "mean_bond_length_angstrom": 2.953, "formation_energy_ev_per_atom": -0.185, "bulk_modulus_gpa": 126.723, "shear_modulus_gpa": 24.084, "failures": [], "structure_from_the_learned_potential": {"cubic_cell_side_angstrom": 12.134, "positions_angstrom": {"Mo": [[9.906, 2.055, 10.887], [7.907, 1.187, 0.777], [8.444, 1.391, 3.166], [6.687, 10.806, 12.119], [10.474, 8.183, 1.891], [6.306, 11.772, 2.27], [0.369, 12.066, 6.893], [6.722, 6.093, 0.161]], "Ni": [[10.634, 4.579, 5.88], [3.511, 5.433, 4.422], [12.003, 6.017, 11.177], [4.491, 0.988, 7.008], [11.585, 6.828, 5.884], [7.864, 8.477, 4.064], [8.884, 5.903, 6.913], [11.544, 2.021, 8.222], [9.795, 9.068, 9.018], [1.959, 9.152, 11.378], [8.326, 10.93, 7.315], [5.196, 6.026, 2.318], [2.766, 5.505, 1.872], [6.434, 5.957, 7.299], [5.785, 8.08, 8.564], [2.013, 10.741, 3.332], [9.568, 3.297, 0.947], [5.629, 8.747, 5.123], [6.884, 3.906, 8.41], [10.037, 4.706, 10.606], [2.94, 4.512, 9.023], [5.225, 12.036, 9.296], [3.147, 9.009, 8.306], [5.81, 2.213, 2.081], [1.027, 7.919, 7.388], [1.841, 7.114, 5.307], [2.914, 11.525, 7.888], [7.825, 6.802, 2.31], [2.37, 5.32, 11.513], [5.384, 3.987, 3.914], [3.918, 0.547, 2.693], [0.695, 2.407, 3.243], [0.334, 11.02, 11.354], [6.171, 8.083, 11.019], [9.98, 9.41, 4.381], [2.332, 3.376, 5.204]], "Zr": [[9.849, 5.815, 0.848], [7.832, 3.876, 5.65], [11.708, 11.833, 4.196], [2.531, 0.786, 5.075], [1.94, 7.071, 9.695], [9.44, 3.464, 8.29], [9.595, 6.543, 4.285], [5.103, 5.759, 9.697], [1.452, 5.16, 6.963], [4.452, 9.697, 10.332], [8.151, 6.485, 9.613], [0.96, 7.115, 1.056], [3.352, 7.809, 3.385], [9.773, 11.223, 11.498], [10.171, 12.028, 8.684], [3.201, 3.127, 2.773], [4.933, 0.915, 0.043], [7.597, 10.965, 4.928], [7.545, 3.741, 11.135], [10.865, 9.721, 6.652], [10.372, 3.445, 3.468], [8.374, 8.505, 0.067], [0.308, 3.835, 0.817], [0.743, 10.097, 8.977], [7.469, 4.136, 2.39], [3.455, 10.294, 1.18], [2.614, 2.82, 11.198], [7.495, 9.924, 9.498], [0.145, 1.269, 10.666], [2.072, 9.892, 6.027], [4.99, 2.536, 9.361], [7.513, 0.828, 10.179], [6.116, 8.789, 2.14], [2.743, 12.017, 10.418], [11.22, 8.41, 11.106], [7.854, 8.257, 6.778], [1.708, 0.747, 1.402], [0.815, 5.245, 3.815], [4.055, 7.232, 6.741], [0.207, 8.543, 3.948], [5.244, 10.44, 7.241], [4.004, 7.3, 0.224], [10.815, 1.066, 1.444], [0.033, 2.562, 5.827], [5.802, 1.535, 4.557], [0.257, 4.123, 9.632], [9.578, 1.168, 5.822], [4.564, 10.705, 4.172], [6.261, 6.327, 4.604], [7.027, 1.208, 7.293], [4.6, 3.938, 6.511], [10.961, 6.719, 8.39], [2.189, 2.016, 8.038], [4.83, 4.21, 0.449], [9.036, 10.747, 2.323], [0.082, 10.225, 1.463]]}}, "structure_relaxed_by_dft": {"cubic_cell_side_angstrom": 12.117, "positions_angstrom": {"Mo": [[9.916, 2.158, 10.973], [7.93, 1.102, 0.851], [8.505, 1.328, 3.278], [6.782, 10.753, 12.083], [10.627, 8.15, 1.773], [6.435, 11.646, 2.297], [0.438, 12.014, 6.772], [6.698, 6.062, 0.223]], "Ni": [[10.631, 4.508, 6.008], [3.434, 5.486, 4.486], [11.863, 6.048, 11.209], [4.491, 1.013, 7.094], [11.353, 6.933, 5.855], [7.351, 8.717, 4.003], [8.815, 5.864, 6.82], [11.556, 2.148, 8.21], [9.861, 9.097, 8.961], [2.041, 9.175, 11.188], [8.371, 11.024, 7.405], [5.043, 6.024, 2.359], [2.703, 5.498, 1.903], [6.323, 5.971, 7.187], [5.777, 8.09, 8.359], [2.151, 10.749, 3.396], [9.509, 3.239, 1.1], [5.488, 8.606, 5.635], [6.837, 3.981, 8.409], [9.853, 4.87, 10.584], [2.882, 4.573, 8.837], [5.385, 11.964, 9.409], [3.144, 8.961, 8.392], [5.914, 2.178, 2.089], [0.936, 7.952, 7.395], [1.666, 7.135, 5.299], [2.935, 11.49, 7.819], [7.876, 6.976, 2.302], [2.257, 5.314, 11.494], [5.314, 4.011, 3.918], [4.029, 0.498, 2.723], [0.74, 2.391, 3.251], [0.393, 11.082, 11.299], [6.221, 7.893, 10.779], [9.728, 9.067, 4.461], [2.377, 3.381, 5.178]], "Zr": [[9.918, 5.709, 0.968], [7.743, 3.864, 5.611], [11.565, 11.878, 4.186], [2.624, 0.769, 5.037], [1.841, 7.005, 9.613], [9.339, 3.435, 8.332], [9.51, 6.466, 4.215], [4.992, 5.673, 9.649], [1.26, 5.128, 6.89], [4.574, 9.676, 10.375], [8.009, 6.424, 9.418], [0.976, 7.143, 1.045], [3.31, 7.817, 3.402], [9.772, 11.222, 11.511], [10.342, 12.083, 8.711], [3.214, 3.127, 2.752], [4.941, 0.887, 0.118], [7.831, 10.985, 5.032], [7.532, 3.749, 11.214], [10.82, 9.757, 6.628], [10.351, 3.37, 3.536], [8.454, 8.318, 12.037], [0.306, 3.799, 0.847], [0.853, 10.149, 8.923], [7.447, 4.2, 2.421], [3.429, 10.243, 1.184], [2.659, 2.899, 11.004], [7.596, 9.88, 9.457], [0.199, 1.356, 10.745], [2.22, 9.811, 6.008], [5.047, 2.472, 9.393], [7.632, 0.864, 10.085], [5.978, 8.635, 1.78], [2.859, 12.039, 10.331], [11.347, 8.543, 10.961], [7.953, 8.245, 6.7], [1.803, 0.803, 1.406], [0.761, 5.282, 3.765], [3.815, 7.057, 6.815], [0.14, 8.664, 3.933], [5.343, 10.497, 7.291], [3.858, 7.25, 0.1], [10.834, 1.0, 1.494], [0.104, 2.494, 5.764], [5.777, 1.529, 4.546], [0.134, 4.196, 9.659], [9.554, 1.26, 5.924], [4.772, 10.543, 4.142], [6.176, 6.377, 4.592], [7.004, 1.291, 7.241], [4.579, 3.878, 6.556], [10.871, 6.736, 8.355], [2.161, 2.029, 8.023], [4.81, 4.183, 0.49], [9.112, 10.456, 2.327], [0.2, 10.278, 1.463]]}}, "run_times": ["tight r²SCAN relaxation in our DFT code, 6 runs (100 atoms): 35 to 141 s each on 16 vCPUs (AMD EPYC, Intel Xeon).", "r²SCAN relaxations in our DFT code at a strain of each sign, 32 runs (100 atoms): 89 to 298 s each on 16 vCPUs (AMD EPYC, Intel Xeon)."]}